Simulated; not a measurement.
{"formula": "K2EuF5", "space_group": "Pnma", "property": "Bader charges", "method": {"name": "r²SCAN, with Bader's analysis of the density", "program": "our DFT code", "known_error": "In our tests on over 100 crystals, our DFT code's and VASP's mean charges of an element differed by 0.01 e in the median, and by about 0.3 e at most, in perchlorates, where our DFT code's match a calculation with all the electrons."}, "notes": ["A Bader charge is not an oxidation state: in a salt it's usually smaller, and in an alloy it also counts how the atoms share the space.", "Our own script averages the atoms' charges, and gives any maximum of the density on a bond between two like atoms of a non-metal or metalloid to those atoms.", "The remaining notes are on the crystal's structure and ground state.", "r²SCAN puts Eu's filled 4f levels too high, which narrows the gap of a compound of divalent Eu or closes it, and its volume can be 5% too small. It also binds trivalent Eu too weakly, by about 0.6 eV for each Eu atom beyond its usual error, in our test against measurement.", "Beside the open 4f shell of trivalent Ce, Eu or Yb, the gap in r²SCAN usually opens at the 4f levels, and was 4 to 8 times too narrow in our tests on five oxides.", "r²SCAN can choose the wrong magnetic order, or give one to a crystal that really has none."], "caution": "The crystal's structure or ground state is in some doubt; see the notes after the results.", "values": {"mean_charges_e": {"K": 0.89, "Eu": 2.28, "F": -0.81}, "mean_basin_volumes_Å3": {"K": 18.5, "Eu": 14.8, "F": 15.9}}, "structure": {"cell": {"a": 10.778, "b": 7.416, "c": 6.568}, "sites": [["K", "8d", 0.1708, 0.0033, 0.0325], ["Eu", "4c", 0.0021, 0.25, 0.5622], ["F", "4c", 0.0103, 0.25, 0.9039], ["F", "4c", 0.1707, 0.25, 0.3644], ["F", "4c", 0.3031, 0.25, 0.8338], ["F", "8d", 0.0819, 0.5318, 0.6479]], "relaxed_in": "r²SCAN", "starting_structure": "a calculated one from the Materials Project"}, "ground_state": {"method": "r²SCAN", "program": "our DFT code", "energy_above_hull_meV_per_atom": 0, "magnetic_order": "antiferromagnetic", "kind_of_order_is_decided_in_this_method": false}, "notes_on_the_results": {"notes": ["The remaining notes are on the crystal's structure and ground state.", "Its Eu has a moment of about 6 μB, which marks it as trivalent, or nearly so. The real trivalent ion has no moment in its ground state, since its orbital moment, which is left out here, cancels its spin. r²SCAN also puts its one empty majority-spin 4f level at or just above the Fermi level, which closes any real gap or makes it far too narrow.", "The magnetic order is undecided, since the lowest states are too close to rank with confidence."]}, "run_times": {"this_property": ["Our DFT code, r²SCAN single point with Bader charges (32 atoms, 90 k-points, spin-polarised): 3.9 min on 16 vCPUs (Intel Xeon)."]}}